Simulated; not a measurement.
{"formula": "Zr4PtCu", "space_group": "Cmmm", "property": "relaxed structure and formation energy", "method": {"name": "r²SCAN", "program": "dft", "known_error": "On alloys and other crystals with few anions or none in our tests, it missed measured formation enthalpies by 0.05 eV per atom and volumes by 1.5% on average. Its competing phases and elements may have used any of our builds. Put on one zero, their energies agreed within 0.13 meV per atom in nine of ten, but about one magnetic run in fifty ended in another state."}, "notes": ["A learned potential took the relaxation's first steps, and DFT finished it. No distortion of lower symmetry was looked for, except any that an order of spins or orbitals brings, so the crystal may be unstable against one.", "The values with spin–orbit coupling rest on a further run, with no atom moved. All the others leave it out.", "The hull is built from a list of measured and predicted phases of these elements, in the same method. Most of those were relaxed by a learned potential and then loosely by DFT, which in a few left the potential's cell as it was.", "In our tests the cohesive energies of 22 transition metals missed by 0.4 eV per atom on average, and a compound carries its elements' errors in proportion.", "The states at the Fermi level are averaged over about 0.1 eV.", "A label such as Zr1 counts that element's sites, in the structure's order.", "The formation energy is relative to ω-Zr (lower in r²SCAN than its usual form), fcc Pt and fcc Cu."], "structure": {"cell": {"a": 4.634, "b": 11.037, "c": 4.634}, "sites": [["Zr", "4i", 0, 0.3463, 0], ["Zr", "4j", 0, 0.1555, 0.5], ["Pt", "2a", 0, 0, 0], ["Cu", "2c", 0.5, 0, 0.5]], "relaxed_in": "r²SCAN", "before_relaxation": {"source": "a calculated one from the Open Quantum Materials Database", "space_group": "Cmmm", "cell": {"a": 4.646, "b": 11.123, "c": 4.641}, "sites": [["Zr", "4i", 0, 0.3458, 0], ["Zr", "4j", 0, 0.1561, 0.5], ["Pt", "2a", 0, 0, 0], ["Cu", "2c", 0.5, 0, 0.5]]}}, "values": {"formation_energy_eV_per_atom": -0.448, "energy_above_hull_meV_per_atom": 31, "cohesive_energy_eV_per_atom": 5.84, "band_gap_eV": 0.0, "states_at_fermi_level_per_eV_per_atom": 0.77, "unenhanced_sommerfeld_coefficient_mJ_per_K2_per_mol_of_atoms": 1.81, "density_g_per_cm3": 8.74, "volume_Å3_per_atom": 19.75, "magnetic_order": "none", "formation_energy_with_spin_orbit_eV_per_atom": -0.444, "band_gap_with_spin_orbit_eV": 0.0, "states_at_fermi_level_with_spin_orbit_per_eV_per_atom": 0.76, "dimensions_of_bonding": 3, "is_polar": false, "nearest_neighbours_Å": {"Zr–Cu": 2.87, "Zr–Pt": 2.87}, "neighbours": {"Zr1": "2 Pt at 2.87 Å, 2 Cu at 2.87 Å and 9 Zr at 3.13 to 3.39 Å", "Zr2": "2 Cu at 2.88 Å, 2 Pt at 2.88 Å and 9 Zr at 3.12 to 3.43 Å", "Pt": "8 Zr (4 at 2.87 and 4 at 2.88 Å) and 4 Cu at 3.28 Å", "Cu": "8 Zr (4 at 2.87 and 4 at 2.88 Å) and 4 Pt at 3.28 Å"}, "lowest_mixture_of_other_formulas": [{"formula": "Zr2Cu", "space_group": "I4/mmm", "share_of_atoms": 0.5, "formation_energy_eV_per_atom": -0.128, "structure_is_from": "the Materials Project"}, {"formula": "Zr2Pt", "space_group": "I4/mcm", "share_of_atoms": 0.5, "formation_energy_eV_per_atom": -0.825, "structure_is_by_analogy": true}], "energy_above_that_mixture_meV_per_atom": 29}, "notes_on_the_results": {"notes": ["The crystal lies 31 meV per atom above another structure of this formula, one from Alexandria in space group I422. That structure has a formation energy of −0.479 eV per atom and 19.6 Å³ per atom, and is listed with 6 atoms in its primitive cell. On its own mesh of k-points, that structure's gap is zero in r²SCAN.", "No lower state came from starting with parallel or opposed spins."]}, "run_times": {"relaxation_and_ground_state": ["The learned potential PET-MAD, first guess at the structure, which DFT may not use (6 atoms): 9 s on 4 vCPUs (AMD EPYC).", "r²SCAN single point, 14 runs: from 9 s (6 atoms, 288 k-points, light settings) to 34 s (12 atoms, 144 k-points, spin-polarised, light settings) on 4 vCPUs (AMD EPYC), summing to 4.3 min.", "r²SCAN single point, 2 runs (12 atoms, 144 k-points, spin-polarised, light settings): 10 to 14 s each on 16 vCPUs (AMD EPYC).", "r²SCAN relaxation (6 atoms, 320 k-points, 6 steps): 19 s on 4 vCPUs (AMD EPYC).", "r²SCAN single point with band energies (6 atoms, 420 k-points, bands at 268 k-points): 10 s on 16 vCPUs (AMD EPYC).", "r²SCAN single point with density of states (6 atoms, 300 k-points, 2,400-point k-mesh for the density of states): 7 s on 16 vCPUs (AMD EPYC).", "r²SCAN+SOC single point with density of states (6 atoms, 300 k-points, 2,400-point k-mesh for the density of states): 29 s on 16 vCPUs (AMD EPYC).", "Together these used 38 vCPU-minutes."]}}